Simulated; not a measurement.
{"subject": "A step of wet etching: the Si–O bond of SiF₃–OB(OH)₂, attacked in water by HF with H₃O⁺, with 3 further water molecules", "context": "The cluster is a free molecule that stands for one site of borosilicate glass, with no lattice to hold it. The etchant is met in acidified HF. Clusters and etchants are crossed systematically, so this needn't be a workable etch, and one step's rate isn't a film's etch rate.", "cluster_smiles": "OB(O)[O:2][Si:1](F)(F)F", "etchant_smiles": "[FH:3].[OH3+]", "numbered_atoms": "1 is the centre, 2 leaves it, and 3 or an atom like it attacks. Protons on N, O, S and halogens are free to move, so the names are of the starting forms.", "total_charge": 1, "method": {"search": "A learned potential (OrbMol-v2), with a correction for the solvent that we fitted to DFT, searched at random for the complexes, intermediates and saddles, with protons passing directly or by way of the other molecules. It kept only paths on which the named etchant breaks the named bond, though a water may bind the centre too, and which leave the cluster's other bonds whole. So an attack by another of the molecules, on another bond or on a capping group may be faster. Most of that search ran on a quicker network that we taught to copy the potential, which then refined the lowest. All structures are closed shells, so no path by way of radicals, or of the solid's own electrons and holes, was searched.", "structures_and_vibrations": "B3LYP-D4 in PySCF, in a C-PCM continuum of water with SMD's radii (but at least 2 Å for metals), then converged the lowest candidates, followed each saddle downhill to both its ends by relaxations in short steps, and gave the vibrations, by differences of its forces. Its basis is def2-SVP on H to F, and def2-TZVP on heavier atoms without the main groups' f functions, with diffuse functions on N, chalcogens and halogens. Every structure, vibration and energy here is from DFT or beyond. ", "energies": "Final energies are single points by PySCF, in the def2-TZVPD basis with density fitting, in SMD's continuum of water at 25 °C, with SMD18's radii for Br and I and at least 2 Å for each metal. Elements past Kr have def2's scalar-relativistic core potentials, and there is no other relativity, no spin–orbit coupling and no counterpoise correction. The second continuum is C-PCM, with 1.2 times the van der Waals radii (1.32 Å for H, and at least 2.4 Å for metals) and no surface tensions. The values in a vacuum are on the same structures. There most ions with two or more negative charges don't bind their last electrons, which only the basis holds in. CCSD(T) is a composite estimate of its basis limit in a vacuum, with ωB97M-V's solvation energy added: Hartree–Fock in quadruple zeta, MP2's correlation extrapolated from triple and quadruple zeta (both by PySCF), and Psi4's DLPNO-CCSD(T) less its local MP2 in triple zeta, with its normal cut-offs, but for a tight one on pairs and looser ones on triples. The bases are jun-cc-pV(n+d)Z for H, B to F and Al to Cl, cc-pwCVnZ for the d block, and aug-cc-pwCVnZ less its highest diffuse shell for the heavier p block, with core potentials from Cu on. The d block's outer cores and the heavier p block's d shells are correlated, and other cores are frozen. On 14 small reactions of ours, the local approximation was 0.014 eV (0.6% of their mean size) from canonical CCSD(T) on average, and at most 0.04 eV (3%), and bound every complex a little too weakly.", "charges_and_bond_orders": "Charges, Wiberg's bond orders (both in intrinsic atomic orbitals) and frontier levels are ωB97M-V's in SMD. Atoms are numbered by their lines in that point's own structure, and angles are in degrees.", "free_energies": "A free energy adds to each method's energy the zero-point and thermal terms of a rigid rotor and harmonic oscillator, with Grimme's free-rotor entropy for soft modes, at 1 mol/L. Each state is the lowest arrangement that was found for it, with no symmetry number or entropy of conformers, so values are for one bond. Changes of conformer and of hydrogen bonds, the moves of protons away from an intermediate's centre or within the reactants' and products' complexes, and a metal's uptake of water are all taken to be fast.", "barriers_and_rates": "The barrier is the largest rise in free energy along the path, from the separate reactants, their complex, or any intermediate that is reached before that rise's top. B3LYP-D4, with estimated thermal terms, judges which minima off the path are so reached. But where such a minimum seemed deep enough to raise the barrier, and its way in lay within about 30 kJ/mol of that top, ωB97M-V at 25 °C settles it for all methods. Every method's barrier is along the path that is lowest by ωB97M-V, which needn't be its own lowest. Rates are Eyring's, with no tunnelling or recrossing. The continuum is that of pure water at 25 °C at every temperature, which is a rough stand-in for a hot or concentrated bath, and its own entropy is counted in the energy. Bringing molecules together costs a gas's entropy here, so a barrier from the separate reactants probably grows too fast with temperature, by roughly 15 kJ/mol in 100 K, and these rates give no reliable activation energy."}, "known_errors": "These calculations missed their check against measurements, in every method. On 31 measured rates of molecules in water, ωB97M-V's barriers are 13 kJ/mol (17%) off on average, which is over a hundredfold in rate. It orders 49 of 53 clearly different pairs of molecules' rates rightly, but its differences are about as far off as the measured ones are large. Against 19 etch rates of Si, Ge and their compounds, each taken as one site's barrier, it's 27 kJ/mol (30%) off, and orders only 16 of 21 clear pairs rightly, so it doesn't predict selectivities. Its 22 activation energies are 30 kJ/mol (51%) too low on average. No molecule tested an oxidation, fluoride's attack on Si, or any bond of Si or Ge but Si–O, and nothing tested HfO₂, ZrO₂, a low-k film or any III–V compound but AlN. For Si–O bonds, ωB97M-V's barriers are 13 kJ/mol (19%) too high on average for four methylsiloxanes with H₃O⁺ and OH⁻, but 30 (30%) too low against six etch rates of silica. In our own tests, three new searches in place of the one, with an earlier and less thorough way of following them up, moved 102 barriers by 4 kJ/mol (6%) on average, 13 of them by over 10, and by at most 26. Converging and vibrating the structures again in a triple-zeta basis on every atom moved 21 smaller cases' barriers by 1.2 kJ/mol (1.4%) on average, and by at most 4. The forces leave out the grid's response. Adding it, on a finer grid, moved 34 structures' free energies by 0.3 kJ/mol on average (0.4% of a typical barrier), and by at most 3.", "separate_reactants": {"about": "The zero of every level is the cluster alone at 1 mol/L, and the etchant together with its waters at 1 mol/L, each in the continuum. That leaves out the coming together of HF and H₃O⁺ from a dilute bath, whose free energy is +21 kJ/mol by ωB97M-V at 1 mol/L, from three waters round each.", "cluster": {"centre": "Si5", "centre's_charge": 2.17, "centre's_neighbours": [{"atoms": "Si5–O4", "group": "O(B), which leaves", "length_ang": 1.591, "bond_order": 0.75, "charge": -0.89, "hydrogen_bonds_accepted": 0}, {"atoms": "Si5–F6", "group": "F", "length_ang": 1.583, "bond_order": 0.67, "charge": -0.56, "hydrogen_bonds_accepted": 0, "angle_from_the_leaving_atom": 113}, {"atoms": "Si5–F7", "group": "F", "length_ang": 1.583, "bond_order": 0.67, "charge": -0.56, "hydrogen_bonds_accepted": 0, "angle_from_the_leaving_atom": 113}, {"atoms": "Si5–F8", "group": "F", "length_ang": 1.581, "bond_order": 0.67, "charge": -0.56, "hydrogen_bonds_accepted": 0, "angle_from_the_leaving_atom": 109}], "highest_filled_eV": -12.099, "lowest_empty_eV": 0.491}, "etchant_with_its_waters": {"molecules": "HF + H₃O⁺ + 3 H₂O", "highest_filled_eV": -12.274, "imaginary_modes_counted_as_real_per_cm": ["30i"]}}, "mechanism": "associative: the centre takes a new group, and the bond breaks afterwards", "lowest_path_found": [{"point": "the reactants' complex", "molecules": "BSiH₂O₃F₃ + HF + H₃O⁺ + 3 H₂O", "free_energy_at_25_C_kJ_per_mol": {"ωB97M-V": 29.3, "PBE0-D3(BJ)": 30.9, "r²SCAN-D4": 29.0, "LC-ωPBE-D3(BJ)": 32.4, "ωB97M-V in C-PCM": 36.1}, "energy_without_thermal_terms_by_ωB97M-V_kJ_per_mol": -32.5, "centre": "Si5", "centre's_charge": 2.15, "centre's_neighbours": [{"atoms": "Si5–O4", "group": "O(B), which leaves", "length_ang": 1.576, "bond_order": 0.77, "charge": -0.87, "hydrogen_bonds_accepted": 0}, {"atoms": "Si5–F6", "group": "F", "length_ang": 1.584, "bond_order": 0.66, "charge": -0.56, "hydrogen_bonds_accepted": 0, "angle_from_the_leaving_atom": 115}, {"atoms": "Si5–F7", "group": "F", "length_ang": 1.583, "bond_order": 0.66, "charge": -0.56, "hydrogen_bonds_accepted": 0, "angle_from_the_leaving_atom": 113}, {"atoms": "Si5–F8", "group": "F", "length_ang": 1.589, "bond_order": 0.66, "charge": -0.57, "hydrogen_bonds_accepted": 0, "angle_from_the_leaving_atom": 108}]}, {"point": "saddle 1", "what": "Between the two ends of its descents, Si5–F9 forms and H24 moves from F9 to O13.", "unstable_mode_per_cm": "92i", "that_mode_mostly_changes": ["Si5–F9"], "free_energy_at_25_C_kJ_per_mol": {"ωB97M-V": 45.2, "PBE0-D3(BJ)": 50.7, "r²SCAN-D4": 42.2, "LC-ωPBE-D3(BJ)": 52.7, "ωB97M-V in C-PCM": 68.1}, "energy_without_thermal_terms_by_ωB97M-V_kJ_per_mol": -30.3, "centre": "Si5", "centre's_charge": 2.11, "centre's_neighbours": [{"atoms": "Si5–O4", "group": "O(B), which leaves", "length_ang": 1.603, "bond_order": 0.72, "charge": -0.86, "hydrogen_bonds_accepted": 0}, {"atoms": "Si5–F6", "group": "F", "length_ang": 1.611, "bond_order": 0.62, "charge": -0.59, "hydrogen_bonds_accepted": 0, "angle_from_the_leaving_atom": 104}, {"atoms": "Si5–F7", "group": "F", "length_ang": 1.587, "bond_order": 0.66, "charge": -0.56, "hydrogen_bonds_accepted": 0, "angle_from_the_leaving_atom": 115}, {"atoms": "Si5–F8", "group": "F", "length_ang": 1.588, "bond_order": 0.66, "charge": -0.56, "hydrogen_bonds_accepted": 0, "angle_from_the_leaving_atom": 119}, {"atoms": "Si5–F9", "group": "F", "length_ang": 2.352, "bond_order": 0.16, "charge": -0.59, "hydrogen_bonds_accepted": 2, "angle_from_the_leaving_atom": 81}], "other_changing_bonds": [{"atoms": "F9–H24", "length_ang": 1.342, "bond_order": 0.25}, {"atoms": "O13–H24", "length_ang": 1.07, "bond_order": 0.57}]}, {"point": "intermediate 1", "what": "an adduct", "molecules": "BSiH₂O₃F₄⁻ + 2 H₃O⁺ + 2 H₂O", "free_energy_at_25_C_kJ_per_mol": {"ωB97M-V": 11.2, "PBE0-D3(BJ)": 15.7, "r²SCAN-D4": 10.0, "LC-ωPBE-D3(BJ)": 15.4, "ωB97M-V in C-PCM": 30.9}, "energy_without_thermal_terms_by_ωB97M-V_kJ_per_mol": -58.5, "centre": "Si5", "centre's_charge": 2.07, "centre's_neighbours": [{"atoms": "Si5–O4", "group": "O(B), which leaves", "length_ang": 1.656, "bond_order": 0.65, "charge": -0.86, "hydrogen_bonds_accepted": 0}, {"atoms": "Si5–F6", "group": "F", "length_ang": 1.627, "bond_order": 0.61, "charge": -0.6, "hydrogen_bonds_accepted": 0, "angle_from_the_leaving_atom": 120}, {"atoms": "Si5–F7", "group": "F", "length_ang": 1.628, "bond_order": 0.61, "charge": -0.6, "hydrogen_bonds_accepted": 0, "angle_from_the_leaving_atom": 120}, {"atoms": "Si5–F8", "group": "F", "length_ang": 1.708, "bond_order": 0.5, "charge": -0.62, "hydrogen_bonds_accepted": 1, "angle_from_the_leaving_atom": 93}, {"atoms": "Si5–F9", "group": "F", "length_ang": 1.703, "bond_order": 0.5, "charge": -0.61, "hydrogen_bonds_accepted": 1, "angle_from_the_leaving_atom": 90}]}, {"point": "saddle 2", "what": "Between the two ends of its descents, Si5–O11 forms and H22 moves from O10 to O4.", "unstable_mode_per_cm": "49i", "that_mode_mostly_changes": ["Si5–O11"], "free_energy_at_25_C_kJ_per_mol": {"ωB97M-V": 29.9, "PBE0-D3(BJ)": 38.3, "r²SCAN-D4": 29.7, "LC-ωPBE-D3(BJ)": 35.9, "ωB97M-V in C-PCM": 43.1}, "energy_without_thermal_terms_by_ωB97M-V_kJ_per_mol": -37.3, "centre": "Si5", "centre's_charge": 2.08, "centre's_neighbours": [{"atoms": "Si5–O4", "group": "OH(B), which leaves", "length_ang": 1.83, "bond_order": 0.44, "charge": -0.74, "hydrogen_bonds_accepted": 0}, {"atoms": "Si5–F6", "group": "F", "length_ang": 1.615, "bond_order": 0.61, "charge": -0.59, "hydrogen_bonds_accepted": 0, "angle_from_the_leaving_atom": 92}, {"atoms": "Si5–F7", "group": "F", "length_ang": 1.623, "bond_order": 0.6, "charge": -0.59, "hydrogen_bonds_accepted": 0, "angle_from_the_leaving_atom": 86}, {"atoms": "Si5–F8", "group": "F", "length_ang": 1.657, "bond_order": 0.57, "charge": -0.62, "hydrogen_bonds_accepted": 0, "angle_from_the_leaving_atom": 172}, {"atoms": "Si5–F9", "group": "F", "length_ang": 1.626, "bond_order": 0.6, "charge": -0.58, "hydrogen_bonds_accepted": 0, "angle_from_the_leaving_atom": 87}, {"atoms": "Si5–O11", "group": "OH₂", "length_ang": 3.15, "bond_order": 0.03, "charge": -0.7, "hydrogen_bonds_accepted": 1, "angle_from_the_leaving_atom": 79}], "other_changing_bonds": [{"atoms": "O4–H22", "length_ang": 1.136, "bond_order": 0.47}, {"atoms": "O10–H22", "length_ang": 1.295, "bond_order": 0.34}], "other_imaginary_modes_counted_as_real_per_cm": ["193i"]}, {"point": "intermediate 2", "what": "an adduct", "molecules": "BSiH₅O₄F₄ + H₃O⁺ + 2 H₂O", "free_energy_at_25_C_kJ_per_mol": {"ωB97M-V": 8.8, "PBE0-D3(BJ)": 25.6, "r²SCAN-D4": 15.2, "LC-ωPBE-D3(BJ)": 17.9, "ωB97M-V in C-PCM": 30.5}, "energy_without_thermal_terms_by_ωB97M-V_kJ_per_mol": -76.4, "centre": "Si5", "centre's_charge": 2.02, "centre's_neighbours": [{"atoms": "Si5–O4", "group": "OH(B), which leaves", "length_ang": 1.949, "bond_order": 0.34, "charge": -0.69, "hydrogen_bonds_accepted": 0}, {"atoms": "Si5–F6", "group": "F", "length_ang": 1.675, "bond_order": 0.52, "charge": -0.61, "hydrogen_bonds_accepted": 1, "angle_from_the_leaving_atom": 87}, {"atoms": "Si5–F7", "group": "F", "length_ang": 1.662, "bond_order": 0.54, "charge": -0.63, "hydrogen_bonds_accepted": 0, "angle_from_the_leaving_atom": 85}, {"atoms": "Si5–F8", "group": "F", "length_ang": 1.654, "bond_order": 0.56, "charge": -0.62, "hydrogen_bonds_accepted": 0, "angle_from_the_leaving_atom": 89}, {"atoms": "Si5–F9", "group": "F", "length_ang": 1.653, "bond_order": 0.56, "charge": -0.62, "hydrogen_bonds_accepted": 0, "angle_from_the_leaving_atom": 174}, {"atoms": "Si5–O11", "group": "OH₂", "length_ang": 1.881, "bond_order": 0.4, "charge": -0.68, "hydrogen_bonds_accepted": 0, "angle_from_the_leaving_atom": 83}]}, {"point": "saddle 3", "what": "Between the two ends of its descents, Si5–O4 breaks.", "unstable_mode_per_cm": "61i", "that_mode_mostly_changes": ["O4–Si5"], "free_energy_at_25_C_kJ_per_mol": {"ωB97M-V": 17.1, "PBE0-D3(BJ)": 29.6, "r²SCAN-D4": 22.4, "LC-ωPBE-D3(BJ)": 25.2, "ωB97M-V in C-PCM": 33.9}, "energy_without_thermal_terms_by_ωB97M-V_kJ_per_mol": -57.9, "centre": "Si5", "centre's_charge": 2.09, "centre's_neighbours": [{"atoms": "Si5–O4", "group": "OH(B), which leaves", "length_ang": 2.994, "bond_order": 0.04, "charge": -0.74, "hydrogen_bonds_accepted": 0}, {"atoms": "Si5–F6", "group": "F", "length_ang": 1.644, "bond_order": 0.59, "charge": -0.61, "hydrogen_bonds_accepted": 0, "angle_from_the_leaving_atom": 83}, {"atoms": "Si5–F7", "group": "F", "length_ang": 1.628, "bond_order": 0.59, "charge": -0.58, "hydrogen_bonds_accepted": 0, "angle_from_the_leaving_atom": 71}, {"atoms": "Si5–F8", "group": "F", "length_ang": 1.626, "bond_order": 0.6, "charge": -0.6, "hydrogen_bonds_accepted": 0, "angle_from_the_leaving_atom": 74}, {"atoms": "Si5–F9", "group": "F", "length_ang": 1.611, "bond_order": 0.62, "charge": -0.59, "hydrogen_bonds_accepted": 0, "angle_from_the_leaving_atom": 177}, {"atoms": "Si5–O11", "group": "OH₂", "length_ang": 1.836, "bond_order": 0.44, "charge": -0.69, "hydrogen_bonds_accepted": 0, "angle_from_the_leaving_atom": 83}]}, {"point": "the products' complex", "molecules": "SiH₂OF₄ + BH₃O₃ + H₃O⁺ + 2 H₂O", "free_energy_at_25_C_kJ_per_mol": {"ωB97M-V": 10.7, "PBE0-D3(BJ)": 18.7, "r²SCAN-D4": 14.2, "LC-ωPBE-D3(BJ)": 17.7, "ωB97M-V in C-PCM": 28.9}, "energy_without_thermal_terms_by_ωB97M-V_kJ_per_mol": -68.2, "centre": "Si5", "centre's_charge": 2.1, "centre's_neighbours": [{"atoms": "Si5–O4", "group": "OH(B), which leaves", "length_ang": 3.869, "bond_order": 0, "charge": -0.71, "hydrogen_bonds_accepted": 1}, {"atoms": "Si5–F6", "group": "F", "length_ang": 1.617, "bond_order": 0.61, "charge": -0.57, "hydrogen_bonds_accepted": 0}, {"atoms": "Si5–F7", "group": "F", "length_ang": 1.615, "bond_order": 0.62, "charge": -0.59, "hydrogen_bonds_accepted": 0}, {"atoms": "Si5–F8", "group": "F", "length_ang": 1.652, "bond_order": 0.58, "charge": -0.62, "hydrogen_bonds_accepted": 0}, {"atoms": "Si5–F9", "group": "F", "length_ang": 1.616, "bond_order": 0.61, "charge": -0.59, "hydrogen_bonds_accepted": 0}, {"atoms": "Si5–O11", "group": "OH₂", "length_ang": 1.849, "bond_order": 0.44, "charge": -0.7, "hydrogen_bonds_accepted": 0}]}], "barrier": {"at_25_C_kJ_per_mol": {"ωB97M-V": 45.2, "PBE0-D3(BJ)": 50.7, "r²SCAN-D4": 42.2, "LC-ωPBE-D3(BJ)": 52.7, "ωB97M-V in C-PCM": 68.1}, "range_over_the_methods_kJ_per_mol": 25.9, "that_range_as_percent_of_ωB97M-V's_barrier": 57, "by_ωB97M-V_it_runs": "from the separate reactants to saddle 1", "its_parts_by_ωB97M-V_kJ_per_mol": {"energy_in_a_vacuum": -4.2, "the_continuum": -26.2, "zero_point_energy": 17.4, "thermal_enthalpy": -2.3, "minus_T_times_entropy": 60.3}, "the_same_rise_by_the_structures'_B3LYP-D4_kJ_per_mol": 38.6}, "rates": [{"celsius": 25, "barrier_by_ωB97M-V_kJ_per_mol": 45.2, "log10_of_the_rate_per_second_with_1_mol_per_L_of_etchant_with_its_parts_together": {"ωB97M-V": 4.9, "PBE0-D3(BJ)": 3.9, "r²SCAN-D4": 5.4, "LC-ωPBE-D3(BJ)": 3.6, "ωB97M-V in C-PCM": 0.9}}, {"celsius": 80, "barrier_by_ωB97M-V_kJ_per_mol": 56.3, "log10_of_the_rate_per_second_with_1_mol_per_L_of_etchant_with_its_parts_together": {"ωB97M-V": 4.5, "PBE0-D3(BJ)": 3.7, "r²SCAN-D4": 5.0, "LC-ωPBE-D3(BJ)": 3.4, "ωB97M-V in C-PCM": 1.1}}], "another_path": {"mechanism": "associative: the centre takes a new group, and the bond breaks afterwards", "points": ["the reactants' complex", "saddle 1", "intermediate 1", {"point": "saddle 4", "what": "Between the two ends of its descents, Si5–O11 forms.", "unstable_mode_per_cm": "76i", "that_mode_mostly_changes": ["Si5–O11"], "free_energy_at_25_C_kJ_per_mol": {"ωB97M-V": 30.0, "PBE0-D3(BJ)": 38.5, "r²SCAN-D4": 31.4, "LC-ωPBE-D3(BJ)": 35.4, "ωB97M-V in C-PCM": 48.6}, "energy_without_thermal_terms_by_ωB97M-V_kJ_per_mol": -41.0, "centre": "Si5", "centre's_charge": 2.06, "centre's_neighbours": [{"atoms": "Si5–O4", "group": "O(B), which leaves", "length_ang": 1.757, "bond_order": 0.52, "charge": -0.84, "hydrogen_bonds_accepted": 1}, {"atoms": "Si5–F6", "group": "F", "length_ang": 1.626, "bond_order": 0.59, "charge": -0.6, "hydrogen_bonds_accepted": 0, "angle_from_the_leaving_atom": 95}, {"atoms": "Si5–F7", "group": "F", "length_ang": 1.636, "bond_order": 0.59, "charge": -0.6, "hydrogen_bonds_accepted": 0, "angle_from_the_leaving_atom": 87}, {"atoms": "Si5–F8", "group": "F", "length_ang": 1.67, "bond_order": 0.56, "charge": -0.62, "hydrogen_bonds_accepted": 0, "angle_from_the_leaving_atom": 171}, {"atoms": "Si5–F9", "group": "F", "length_ang": 1.645, "bond_order": 0.58, "charge": -0.59, "hydrogen_bonds_accepted": 0, "angle_from_the_leaving_atom": 89}, {"atoms": "Si5–O11", "group": "OH₂", "length_ang": 3.155, "bond_order": 0.03, "charge": -0.7, "hydrogen_bonds_accepted": 1, "angle_from_the_leaving_atom": 82}]}, {"point": "intermediate 3", "what": "an adduct", "molecules": "BSiH₄O₄F₄⁻ + 2 H₃O⁺ + H₂O", "free_energy_at_25_C_kJ_per_mol": {"ωB97M-V": 21.5, "PBE0-D3(BJ)": 36.9, "r²SCAN-D4": 23.0, "LC-ωPBE-D3(BJ)": 28.8, "ωB97M-V in C-PCM": 47.4}, "energy_without_thermal_terms_by_ωB97M-V_kJ_per_mol": -59.8, "centre": "Si5", "centre's_charge": 1.99, "centre's_neighbours": [{"atoms": "Si5–O4", "group": "O(B), which leaves", "length_ang": 1.753, "bond_order": 0.52, "charge": -0.81, "hydrogen_bonds_accepted": 1}, {"atoms": "Si5–F6", "group": "F", "length_ang": 1.729, "bond_order": 0.47, "charge": -0.58, "hydrogen_bonds_accepted": 1, "angle_from_the_leaving_atom": 90}, {"atoms": "Si5–F7", "group": "F", "length_ang": 1.665, "bond_order": 0.54, "charge": -0.63, "hydrogen_bonds_accepted": 0, "angle_from_the_leaving_atom": 94}, {"atoms": "Si5–F8", "group": "F", "length_ang": 1.685, "bond_order": 0.52, "charge": -0.61, "hydrogen_bonds_accepted": 1, "angle_from_the_leaving_atom": 94}, {"atoms": "Si5–F9", "group": "F", "length_ang": 1.673, "bond_order": 0.53, "charge": -0.63, "hydrogen_bonds_accepted": 0, "angle_from_the_leaving_atom": 95}, {"atoms": "Si5–O12", "group": "OH₂", "length_ang": 1.93, "bond_order": 0.37, "charge": -0.66, "hydrogen_bonds_accepted": 0, "angle_from_the_leaving_atom": 178}], "imaginary_modes_counted_as_real_per_cm": ["6i"]}, {"point": "saddle 5", "what": "Between the two ends of its descents, H18 moves from O10 to O4.", "unstable_mode_per_cm": "447i", "that_mode_mostly_changes": ["O10–H18", "O4–H18"], "free_energy_at_25_C_kJ_per_mol": {"ωB97M-V": 15.8, "PBE0-D3(BJ)": 30.0, "r²SCAN-D4": 15.8, "LC-ωPBE-D3(BJ)": 22.1, "ωB97M-V in C-PCM": 40.6}, "energy_without_thermal_terms_by_ωB97M-V_kJ_per_mol": -57.4, "note": "By ωB97M-V, with the thermal terms, it lies under a neighbouring minimum, and so is no barrier from that side.", "centre": "Si5", "centre's_charge": 2.0, "centre's_neighbours": [{"atoms": "Si5–O4", "group": "OH(B), which leaves", "length_ang": 1.806, "bond_order": 0.45, "charge": -0.75, "hydrogen_bonds_accepted": 0}, {"atoms": "Si5–F6", "group": "F", "length_ang": 1.689, "bond_order": 0.51, "charge": -0.6, "hydrogen_bonds_accepted": 1, "angle_from_the_leaving_atom": 93}, {"atoms": "Si5–F7", "group": "F", "length_ang": 1.665, "bond_order": 0.54, "charge": -0.63, "hydrogen_bonds_accepted": 0, "angle_from_the_leaving_atom": 91}, {"atoms": "Si5–F8", "group": "F", "length_ang": 1.684, "bond_order": 0.52, "charge": -0.61, "hydrogen_bonds_accepted": 1, "angle_from_the_leaving_atom": 93}, {"atoms": "Si5–F9", "group": "F", "length_ang": 1.675, "bond_order": 0.53, "charge": -0.63, "hydrogen_bonds_accepted": 0, "angle_from_the_leaving_atom": 91}, {"atoms": "Si5–O12", "group": "OH₂", "length_ang": 1.911, "bond_order": 0.39, "charge": -0.66, "hydrogen_bonds_accepted": 0, "angle_from_the_leaving_atom": 179}], "other_changing_bonds": [{"atoms": "O4–H18", "length_ang": 1.175, "bond_order": 0.43}, {"atoms": "O10–H18", "length_ang": 1.245, "bond_order": 0.38}]}, "intermediate 2", "saddle 3", "the products' complex"], "barrier_at_25_C_kJ_per_mol": {"ωB97M-V": 45.2, "PBE0-D3(BJ)": 50.7, "r²SCAN-D4": 42.2, "LC-ωPBE-D3(BJ)": 52.7, "ωB97M-V in C-PCM": 68.1}}, "net_reaction": {"about": "That bond's reaction with the neutral reagent, between separate molecules in the continuum with no explicit water, each at 1 mol/L but for water, which is pure. Against eight measured equilibria, ωB97M-V's net reactions are 28 kJ/mol (109%) too favourable for the four in which HF replaces a borate's OH, and 6 (47%) off on average for the rest. Against the NBS tables (Wagman et al., J. Phys. Chem. Ref. Data 11, Suppl. 2, 1982), ωB97M-V in SMD hydrates a lone HF 14 kJ/mol (43%) too weakly, and a water 4 kJ/mol (16%) too strongly, which by itself makes the side with HF too high.", "smiles": "F + OB(O)O[Si](F)(F)F >> F[Si](F)(F)F + OB(O)O", "free_energy_at_25_C_kJ_per_mol": {"ωB97M-V": -26.4, "PBE0-D3(BJ)": -26.2, "r²SCAN-D4": -29.8, "LC-ωPBE-D3(BJ)": -24.7, "CCSD(T)": -27.9, "ωB97M-V in C-PCM": -23.2}, "energy_without_thermal_terms_by_ωB97M-V_kJ_per_mol": -20.3}, "starts_in_the_search": 8113, "doubts": ["Some of these results are doubtful; see the notes after them."], "series": ["SiF₃ bound to a glass's dopant through O, in which what changes is the group that leaves", "SiF₃–OB(OH)₂ with each etchant"], "structures_ang": {"the separate cluster": ["O -0.459 -1.882 -1.323", "B -0.449 -0.943 -0.343", "O -1.244 -1.026 0.756", "O 0.401 0.158 -0.443", "Si 0.747 1.443 0.429", "F -0.499 2.400 0.629", "F 1.290 1.078 1.870", "F 1.872 2.278 -0.303", "H 0.159 -1.699 -2.048", "H -1.817 -1.808 0.776"], "the reactants' complex": ["O -0.664 -1.400 -0.860", "B 0.191 -1.714 0.155", "O 1.364 -2.363 -0.060", "O -0.147 -1.384 1.455", "Si 0.172 -0.780 2.876", "F 1.691 -0.865 3.318", "F -0.333 0.709 3.056", "F -0.627 -1.618 3.964", "F 0.215 1.950 -2.701", "O 0.215 -0.369 -3.209", "O 1.639 0.965 1.008", "O -2.419 0.475 0.057", "O -0.343 2.039 -0.201", "H -1.414 -0.826 -0.567", "H 1.532 -2.569 -0.993", "H -0.134 2.042 -1.186", "H -0.074 -0.831 -2.379", "H 0.238 0.912 -2.948", "H 1.110 -0.694 -3.403", "H 2.265 0.541 0.399", "H 2.163 1.621 1.496", "H -1.163 1.458 -0.065", "H -3.193 0.751 -0.461", "H -2.742 0.344 0.965", "H 0.456 1.607 0.282"], "saddle 1": ["O -2.243 0.170 -1.298", "B -1.196 -0.680 -1.067", "O -0.397 -1.227 -2.033", "O -0.877 -0.991 0.235", "Si -1.463 -0.839 1.719", "F -2.978 -1.377 1.610", "F -0.869 -1.868 2.771", "F -1.728 0.618 2.295", "F 0.710 -0.013 2.078", "O -1.096 2.671 -0.475", "O 2.107 -0.250 -1.244", "O 1.122 1.695 0.292", "O 2.354 -1.432 1.044", "H -2.452 0.323 -2.233", "H -0.646 -1.005 -2.944", "H 2.065 -2.362 1.011", "H -1.537 3.133 0.256", "H -1.684 1.923 -0.706", "H 0.219 2.091 -0.032", "H 2.346 -1.067 0.092", "H 1.354 -0.663 -1.722", "H 1.501 1.095 -0.417", "H 0.930 1.074 1.079", "H 1.618 -0.858 1.566", "H 2.838 -0.163 -1.877"], "intermediate 1": ["O -0.775 0.565 -0.186", "B -0.035 -0.477 0.307", "O -0.668 -1.551 0.897", "O 1.318 -0.391 0.183", "Si 2.670 -1.258 0.586", "F 3.416 -0.982 2.005", "F 3.278 -2.354 -0.453", "F 1.766 -2.501 1.329", "F 3.651 -0.067 -0.135", "O -3.528 0.527 0.031", "O 0.423 2.611 -1.185", "O -3.192 -1.722 1.171", "O 2.793 2.030 -1.597", "H -1.757 0.534 -0.101", "H -0.026 -2.216 1.218", "H 3.080 1.243 -1.078", "H -3.927 1.232 0.569", "H -0.073 1.815 -0.781", "H -4.006 0.536 -0.816", "H 0.398 3.337 -0.536", "H -3.462 -0.839 0.711", "H -3.564 -2.464 0.658", "H -2.166 -1.751 1.089", "H 1.453 2.342 -1.356", "H 2.932 1.798 -2.530"], "saddle 2": ["O -1.640 1.233 -0.821", "B -0.947 0.512 -1.759", "O -1.340 0.277 -3.031", "O 0.279 -0.001 -1.324", "Si 0.925 -1.688 -1.620", "F 1.390 -1.321 -3.122", "F 2.061 -1.314 -0.523", "F 1.457 -3.257 -1.672", "F -0.620 -2.193 -1.568", "O 1.535 1.570 0.037", "O -0.172 -1.979 1.319", "O 0.526 1.805 2.561", "O -1.348 0.259 1.637", "H -2.475 1.630 -1.117", "H -2.219 0.614 -3.261", "H 1.046 1.454 3.303", "H -1.527 0.645 0.728", "H 1.226 1.651 0.976", "H 2.474 1.326 0.077", "H -0.753 -2.744 1.464", "H 0.550 -2.082 1.960", "H 0.866 0.695 -0.645", "H 0.264 2.703 2.823", "H -0.893 -0.662 1.506", "H -0.662 0.867 2.072"], "intermediate 2": ["O 2.074 -2.041 -0.407", "B 1.704 -0.746 -0.377", "O 2.408 0.199 0.322", "O 0.564 -0.289 -1.059", "Si -1.150 -1.174 -1.337", "F -0.272 -2.575 -1.604", "F -1.811 0.277 -0.867", "F -1.082 -0.728 -2.928", "F -2.602 -1.960 -1.416", "O -1.229 0.381 2.245", "O -0.982 -1.579 0.492", "O 0.229 2.334 -1.098", "O 0.706 1.917 1.428", "H 1.447 -2.591 -0.913", "H 3.208 -0.140 0.755", "H -2.093 0.827 2.223", "H 0.422 2.256 0.518", "H -0.653 2.582 -1.422", "H -1.112 0.086 3.165", "H -1.350 -2.419 0.812", "H -1.155 -0.861 1.173", "H -0.062 1.348 1.786", "H 0.863 2.899 -1.569", "H 0.478 0.712 -1.123", "H 1.451 1.285 1.202"], "saddle 3": ["O 2.548 -2.258 -0.540", "B 2.059 -0.994 -0.369", "O 2.289 -0.359 0.841", "O 1.370 -0.360 -1.360", "Si -1.376 -1.535 -1.145", "F -0.666 -2.845 -1.840", "F -0.572 -1.789 0.248", "F -1.356 -0.722 -2.554", "F -2.862 -2.130 -0.961", "O -1.624 0.579 2.148", "O -1.768 0.097 -0.402", "O 0.522 2.274 -0.912", "O 0.743 1.582 1.557", "H 2.355 -2.631 -1.414", "H 2.780 -0.891 1.487", "H -2.273 1.199 2.522", "H 0.592 1.972 0.625", "H -0.377 2.424 -1.248", "H -1.633 -0.201 2.728", "H -2.346 0.727 -0.864", "H -1.798 0.253 0.597", "H -0.142 1.213 1.868", "H 1.051 3.029 -1.218", "H 1.122 0.574 -1.183", "H 1.363 0.794 1.389"], "the products' complex": ["O 0.014 1.211 3.232", "B 0.492 0.267 2.374", "O -0.195 -0.926 2.246", "O 1.642 0.382 1.633", "Si -0.459 2.101 -1.123", "F -1.001 1.311 0.179", "F -1.520 2.343 -2.317", "F -0.746 3.583 -0.453", "F 1.120 2.406 -1.284", "O 1.838 -0.886 -0.772", "O -0.088 0.476 -1.924", "O -1.918 -1.434 -1.608", "O -0.117 -2.344 0.067", "H 0.542 2.021 3.287", "H -1.000 -0.974 2.785", "H -2.767 -1.150 -1.228", "H 0.720 -1.939 -0.344", "H -2.143 -2.015 -2.354", "H 1.983 -0.419 0.088", "H 0.723 -0.010 -1.577", "H -0.832 -0.194 -1.915", "H 2.705 -1.126 -1.134", "H -0.880 -2.064 -0.538", "H 2.110 1.224 1.736", "H -0.220 -1.843 0.944"], "saddle 4": ["O -1.761 1.070 -0.760", "B -0.975 0.444 -1.707", "O -1.425 0.358 -2.990", "O 0.239 -0.031 -1.267", "Si 0.913 -1.635 -1.513", "F 1.294 -1.385 -3.073", "F 2.130 -1.189 -0.515", "F 1.500 -3.197 -1.481", "F -0.613 -2.243 -1.414", "O 1.570 1.666 0.054", "O -0.198 -2.051 1.411", "O 0.611 1.779 2.457", "O -1.357 0.206 1.677", "H -2.605 1.421 -1.085", "H -0.795 -0.044 -3.607", "H 0.364 2.668 2.763", "H -1.575 0.555 0.755", "H 1.441 2.529 -0.382", "H 1.217 1.741 1.008", "H -0.804 -2.753 1.122", "H 0.178 -2.365 2.249", "H 1.018 0.950 -0.469", "H 1.197 1.413 3.143", "H -0.915 -0.724 1.569", "H -0.652 0.817 2.055"], "intermediate 3": ["O 2.713 0.885 -1.046", "B 1.638 1.014 -0.216", "O 1.812 1.525 1.051", "O 0.353 0.669 -0.575", "Si -0.182 -0.545 -1.720", "F -1.332 -1.137 -0.571", "F -1.372 0.427 -2.362", "F 0.908 -0.071 -2.913", "F 0.889 -1.718 -1.194", "O -1.379 1.851 0.772", "O -0.140 0.729 2.764", "O -0.833 -1.894 -2.939", "O -0.792 -1.547 1.885", "H 2.449 0.558 -1.926", "H 2.722 1.795 1.247", "H 0.716 1.020 2.358", "H -2.280 1.538 0.569", "H -0.682 1.350 0.139", "H -1.134 1.526 1.692", "H -0.487 -0.638 2.299", "H -0.096 0.893 3.720", "H -1.764 -1.819 -3.211", "H -0.679 -2.821 -2.684", "H -0.058 -2.185 1.956", "H -0.989 -1.405 0.904"], "saddle 5": ["O 2.847 0.615 -0.852", "B 1.774 0.756 -0.041", "O 1.930 1.079 1.288", "O 0.462 0.602 -0.476", "Si -0.136 -0.499 -1.777", "F -1.377 -1.107 -0.805", "F -1.162 0.686 -2.337", "F 1.051 -0.017 -2.869", "F 0.868 -1.728 -1.241", "O -1.182 1.846 0.789", "O 0.442 -0.176 3.022", "O -0.790 -1.657 -3.150", "O -1.736 -0.596 1.833", "H 2.594 0.422 -1.774", "H 2.850 1.229 1.561", "H 1.028 0.348 2.379", "H -1.819 2.284 0.199", "H -0.343 1.213 0.123", "H -1.680 1.155 1.285", "H -0.468 -0.391 2.548", "H 0.260 0.394 3.793", "H -1.199 -2.493 -2.863", "H -0.160 -1.875 -3.860", "H -2.415 -1.113 2.295", "H -1.638 -0.976 0.932"]}, "notes_on_the_results": {"doubts": ["For saddle 2: a further imaginary mode of 193i cm⁻¹ remained, though it was pushed along that mode and relaxed again."]}, "run_times": ["search by a learned potential (OrbMol-v2) plus a model of solvation (25 atoms): 581 s on 32 vCPUs (AMD EPYC).", "convergence of saddles, with the descents to their ends, by B3LYP-D4 in C-PCM water, in PySCF, 8 runs (25 atoms): 409 to 1,165 s each on 8 vCPUs (AMD EPYC, Intel Xeon).", "relaxation of the lowest candidates by B3LYP-D4 in C-PCM water, in PySCF, 6 runs (25 atoms): 43 to 670 s each on 8 vCPUs (AMD EPYC, Intel Xeon).", "vibrations by B3LYP-D4 in C-PCM water, in PySCF, 10 runs (25 atoms): 594 to 1,225 s each on 16 vCPUs (AMD EPYC, Intel Xeon).", "def2-TZVPD single points in PySCF, in four functionals in SMD water, and in ωB97M-V also in C-PCM and a vacuum, 17 runs (2 to 25 atoms): 11 to 1,659 s each on 4 vCPUs (AMD EPYC, Intel Xeon).", "search by a learned potential (OrbMol-v2) plus a model of solvation, 4 runs (2 to 10 atoms): 11 to 184 s each on 4 vCPUs (AMD EPYC, Intel Xeon).", "relaxation of the lowest candidates by B3LYP-D4 in C-PCM water, in PySCF, 5 runs (2 to 15 atoms): 12 to 211 s each on 4 vCPUs (AMD EPYC, Intel Xeon).", "vibrations by B3LYP-D4 in C-PCM water, in PySCF, 5 runs (2 to 15 atoms): 7 to 311 s each on 4 vCPUs (AMD EPYC).", "search by a learned potential (OrbMol-v2) plus a model of solvation (15 atoms): 392 s on 16 vCPUs (AMD EPYC)."]}